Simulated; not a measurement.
{"formula": "Mg12In3Bi", "space_group": "P4/mmm", "property": "Bader charges", "method": {"name": "r²SCAN, with Bader's analysis of the density", "program": "our DFT code", "known_error": "In our tests on over 100 crystals, our DFT code's and VASP's mean charges of an element differed by 0.01 e in the median, and by about 0.3 e at most, in perchlorates, where our DFT code's match a calculation with all the electrons."}, "notes": ["Sites are numbered by element in the order of the structure's list, and are given only where an element's atoms differ by 0.05 e or more.", "A Bader charge is not an oxidation state: in a salt it's usually smaller, and in an alloy it also counts how the atoms share the space.", "Our own script averages the atoms' charges, and gives any maximum of the density on a bond between two like atoms of a non-metal or metalloid to those atoms.", "Electrons between the atoms, as in an electride, count as an atom's unless the density has a maximum there.", "The values leave out spin–orbit coupling."], "structure": {"cell": {"a": 4.473, "c": 18.094}, "sites": [["Mg", "1a", 0, 0, 0], ["Mg", "1b", 0, 0, 0.5], ["Mg", "2g", 0, 0, 0.2459], ["Mg", "4i", 0, 0.5, 0.1233], ["Mg", "4i", 0, 0.5, 0.3672], ["In", "1c", 0.5, 0.5, 0], ["In", "2h", 0.5, 0.5, 0.2464], ["Bi", "1d", 0.5, 0.5, 0.5]], "relaxed_in": "r²SCAN", "starting_structure": "a calculated one from the Alexandria database"}, "values": {"mean_charges_e": {"Mg": 1.1, "In": -3.52, "Bi": -2.65}, "charges_of_unlike_sites_e": {"Mg1": 1.13, "Mg2": 0.99, "Mg3": 1.17, "Mg4": 1.14, "Mg5": 1.04, "In1": -3.4, "In2": -3.58}, "mean_basin_volumes_Å3": {"Mg": 11.4, "In": 57.1, "Bi": 53.8}}, "ground_state": {"method": "r²SCAN", "program": "our DFT code", "energy_above_hull_meV_per_atom": 21, "magnetic_order": "none"}, "run_times": {"this_property": ["Our DFT code, r²SCAN single point with Bader charges (16 atoms, 676 k-points): 21 s on 16 vCPUs (AMD EPYC)."]}}